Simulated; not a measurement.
{"formula": "MoFe2P12", "space_group": "Pbcn", "property": "effective masses", "method": {"name": "r²SCAN without spin–orbit coupling or phonons, as the bare bands' conductivity masses, averaged over each edge's carriers at 300 K", "program": "The DFT code and BoltzTraP2 26.3.1", "known_error": "We have no test on the edges of a gap that may lie between d levels, whose masses depend strongly on the functional."}, "notes": ["A carrier's mass is the harmonic mean over directions.", "The distance to the next band is the least at one k-point, among the states within 0.1 eV of the edge.", "Coordinates of k are in the reciprocal axes of the conventional cell.", "The remaining notes are on the crystal's structure and ground state.", "r²SCAN puts the magnetic metals Cr, Fe and Co too low in energy beside many of their compounds, so one that has been made can seem unstable, most of all where that element is among its competing phases."], "caution": "Some of these results are doubtful; see the notes after them.", "structure": {"cell": {"a": 13.734, "b": 5.676, "c": 11.102}, "sites": [["Mo", "4c", 0, 0.1001, 0.25], ["Fe", "8d", 0.1505, 0.3961, 0.5417], ["P", "8d", 0.0081, 0.2461, 0.6012], ["P", "8d", 0.0872, 0.4381, 0.3559], ["P", "8d", 0.0917, 0.235, 0.0609], ["P", "8d", 0.1686, 0.016, 0.8044], ["P", "8d", 0.1893, 0.3807, 0.7295], ["P", "8d", 0.2025, 0.0315, 0.5002]], "relaxed_in": "r²SCAN", "starting_structure": "a measured one from the Crystallography Open Database"}, "values": {"electron_mass_mₑ": 0.66, "electron_masses_by_direction_mₑ": {"along b": 0.44, "along c": 0.63, "along a": 1.5}, "electron_density_of_states_mass_mₑ": 1.1, "effective_density_of_conduction_states_at_300_K_per_cm3": 2.8e+19, "conduction_bottom_at": "zone-boundary point k = (0.5, 0.5, 0)", "distance_to_the_next_conduction_band_eV": 0.0, "hole_mass_mₑ": 1.5, "hole_masses_by_direction_mₑ": {"along c": 0.86, "along b": 2.2, "along a": 2.6}, "hole_density_of_states_mass_mₑ": 2.0, "effective_density_of_valence_states_at_300_K_per_cm3": 7e+19, "valence_top_at": "Γ", "distance_to_the_next_valence_band_eV": 0.0}, "ground_state": {"method": "r²SCAN", "program": "dft", "energy_above_hull_meV_per_atom": 3, "magnetic_order": "none"}, "notes_on_the_results": {"notes": ["Two bands meet at the conduction bottom.", "The gap of these bands, 0.11 eV, is well under HSE06's with spin–orbit coupling, 0.64, but HSE06 can overstate the gaps of such compounds, so either may be the nearer.", "The remaining notes are on the crystal's structure and ground state.", "In r²SCAN, a gap as narrow as this crystal's is often half the real one, or less."]}, "run_times": {"this_property": ["r²SCAN single point with band energies, 7 runs (60 atoms, 36 k-points): from 22 s (bands at 1 k-point) to 3.9 min (bands at 320 k-points) on 16 vCPUs (AMD EPYC), summing to 15 min.", "BoltzTraP2, band interpolation and Boltzmann transport (60 atoms, 7 bands, 393 irreducible k-points): 8 s on 4 vCPUs (AMD EPYC).", "Together these used 3.9 vCPU-hours."]}}